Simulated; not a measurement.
{"series": "Core levels of the products of the adsorption of the compounds MMe3 on bare NiSi(010), in the setting Pnma, whose b is the shortest axis", "what_changes": "the central atom M", "about": "These values are gathered from the members' own records, and the series may have further members that aren't given here. A pair of members is compared in the methods that have both. The methods disagree on it if two put it in opposite orders, each by more than any stated margin, and it's otherwise too close to tell if one is within that margin. Signs are counted likewise. A percentage is null where the mean size is within the margin. Agreement between methods doesn't show that they're right.", "quantities": [{"quantity": "shift of the named atom's line from the free molecule's, in eV", "methods_and_checks": ["Plane-wave PAW DFT in VASP 6.6.1, as the difference of total energies with and without a core hole, corrected on a surface for the hole's periodic images. Each functional takes the same structure, which r²SCAN+rVV10 in our DFT code relaxed, mostly from a learned potential's proposal. Each element's binding energies are tied to one measured line, so the functionals' agreement on their size shows little, and it's their changes between members that test them. The runs have a frozen core, and on our test molecules r²SCAN's 2p shifts of Al, Si, P and S were on average 6 to 7% larger than all-electron PySCF's, by up to 0.6 eV, and some metals' were off by as large a share or more. A small shift whose initial- and final-state parts nearly cancel can be off by a larger one. A member with unlike atoms of an element gives the sort that its note names. Unless the quantity names an element, that atom can be of another element from one member to the next, as the one that binds comes first. Outside metals each face has its own zero, its vacuum level, so a change of binding energy between faces includes that of their potentials, and spectra wouldn't show it as it stands. Members can differ in their site and coverage, and their own records have the known errors."], "members": [{"member": "AlMe3", "note": "2p3/2 of Al in C2H6Al, bonded to H and 2 C, and to 2 Ni of the surface; counted from free AlMe3's Al bonded to 3 C; its sort is unchecked against measurements", "r²SCAN": -2.28, "RPBE": -2.36, "PBEsol": -2.22}, {"member": "GaMe3", "note": "2p3/2 of Ga in CH3Ga, bonded to C, and to 2 Ni and 2 Si of the surface; counted from free GaMe3's Ga bonded to 3 C; its sort is unchecked against measurements", "r²SCAN": -2.27, "RPBE": -2.29, "PBEsol": -2.17}, {"member": "InMe3", "note": "3d5/2 of In in CH3In, bonded to C, and to 2 Ni and 2 Si of the surface; counted from free InMe3's In bonded to 3 C; its sort is unchecked against measurements", "r²SCAN": -1.94, "RPBE": -1.99, "PBEsol": -1.9}], "agreement": {"margin": 0.1, "all methods": {"on_each_member's_sign": {"agree": 3, "disagree": 0}, "on_each_pair's_order": {"agree": 2, "disagree": 0, "too_close_to_tell": 1}}, "RPBE against r²SCAN": {"on_each_member's_sign": {"agree": 3, "disagree": 0}, "on_each_pair's_order": {"agree": 2, "disagree": 0, "too_close_to_tell": 1}, "mean_difference": -0.05, "mean_absolute_difference_as_percent_of_the_mean_size": 2.3, "mean_absolute_difference_in_changes_between_members_as_percent_of_their_mean_size": 17.6}, "PBEsol against r²SCAN": {"on_each_member's_sign": {"agree": 3, "disagree": 0}, "on_each_pair's_order": {"agree": 2, "disagree": 0, "too_close_to_tell": 1}, "mean_difference": 0.0667, "mean_absolute_difference_as_percent_of_the_mean_size": 3.1, "mean_absolute_difference_in_changes_between_members_as_percent_of_their_mean_size": 17.6}}}, {"quantity": "C 1s binding energy from the Fermi level, in eV", "methods_and_checks": ["Plane-wave PAW DFT in VASP 6.6.1, as the difference of total energies with and without a core hole, corrected on a surface for the hole's periodic images. Each functional takes the same structure, which r²SCAN+rVV10 in our DFT code relaxed, mostly from a learned potential's proposal. Each element's binding energies are tied to one measured line, so the functionals' agreement on their size shows little, and it's their changes between members that test them. The runs have a frozen core, and on our test molecules r²SCAN's 2p shifts of Al, Si, P and S were on average 6 to 7% larger than all-electron PySCF's, by up to 0.6 eV, and some metals' were off by as large a share or more. A small shift whose initial- and final-state parts nearly cancel can be off by a larger one. A member with unlike atoms of an element gives the sort that its note names. Unless the quantity names an element, that atom can be of another element from one member to the next, as the one that binds comes first. Outside metals each face has its own zero, its vacuum level, so a change of binding energy between faces includes that of their potentials, and spectra wouldn't show it as it stands. Members can differ in their site and coverage, and their own records have the known errors."], "members": [{"member": "AlMe3", "note": "1s of C in C2H6Al, bonded to 2 H and Al, and to Si of the surface; its sort is unchecked against measurements", "r²SCAN": 282.37, "RPBE": 282.47, "PBEsol": 282.58}, {"member": "GaMe3", "note": "1s of C in CH3, bonded to 3 H, and to Si of the surface; the mean of 1 at 283.49 and 1 at 283.71 in r²SCAN; its sort is unchecked against measurements", "r²SCAN": 283.6, "RPBE": 283.64, "PBEsol": 283.66}, {"member": "InMe3", "note": "1s of C in CH3, bonded to 3 H, and to Si of the surface; its sort is unchecked against measurements", "r²SCAN": 283.58, "RPBE": 283.64, "PBEsol": 283.64}], "agreement": {"margin": 0.1, "all methods": {"on_each_member's_sign": {"agree": 3, "disagree": 0}, "on_each_pair's_order": {"agree": 2, "disagree": 0, "too_close_to_tell": 1}}, "RPBE against r²SCAN": {"on_each_member's_sign": {"agree": 3, "disagree": 0}, "on_each_pair's_order": {"agree": 2, "disagree": 0, "too_close_to_tell": 1}, "mean_difference": 0.0667, "mean_absolute_difference_as_percent_of_the_mean_size": 0.0, "mean_absolute_difference_in_changes_between_members_as_percent_of_their_mean_size": 4.9}, "PBEsol against r²SCAN": {"on_each_member's_sign": {"agree": 3, "disagree": 0}, "on_each_pair's_order": {"agree": 2, "disagree": 0, "too_close_to_tell": 1}, "mean_difference": 0.11, "mean_absolute_difference_as_percent_of_the_mean_size": 0.0, "mean_absolute_difference_in_changes_between_members_as_percent_of_their_mean_size": 12.2}}}, {"quantity": "shift from the substrate's own line, of a surface atom that the species has changed, in eV", "methods_and_checks": ["Plane-wave PAW DFT in VASP 6.6.1, as the difference of total energies with and without a core hole, corrected on a surface for the hole's periodic images. Each functional takes the same structure, which r²SCAN+rVV10 in our DFT code relaxed, mostly from a learned potential's proposal. Each element's binding energies are tied to one measured line, so the functionals' agreement on their size shows little, and it's their changes between members that test them. The runs have a frozen core, and on our test molecules r²SCAN's 2p shifts of Al, Si, P and S were on average 6 to 7% larger than all-electron PySCF's, by up to 0.6 eV, and some metals' were off by as large a share or more. A small shift whose initial- and final-state parts nearly cancel can be off by a larger one. A member with unlike atoms of an element gives the sort that its note names. Unless the quantity names an element, that atom can be of another element from one member to the next, as the one that binds comes first. Outside metals each face has its own zero, its vacuum level, so a change of binding energy between faces includes that of their potentials, and spectra wouldn't show it as it stands. Members can differ in their site and coverage, and their own records have the known errors."], "members": [{"member": "AlMe3", "note": "2p3/2 of surface Ni bonded to H and 4 Si, and to Al of the species; its sort is unchecked against measurements", "r²SCAN": -0.39, "RPBE": -0.39, "PBEsol": -0.39}, {"member": "GaMe3", "note": "2p3/2 of surface Ni bonded to 4 Si, and to Ga of the species; its sort is unchecked against measurements", "r²SCAN": -0.57, "RPBE": -0.54, "PBEsol": -0.54}, {"member": "InMe3", "note": "2p3/2 of surface Ni bonded to 4 Si, and to In of the species; its sort is unchecked against measurements", "r²SCAN": -0.84, "RPBE": -0.82, "PBEsol": -0.82}], "agreement": {"margin": 0.1, "all methods": {"on_each_member's_sign": {"agree": 3, "disagree": 0}, "on_each_pair's_order": {"agree": 3, "disagree": 0}}, "RPBE against r²SCAN": {"on_each_member's_sign": {"agree": 3, "disagree": 0}, "on_each_pair's_order": {"agree": 3, "disagree": 0}, "mean_difference": 0.0167, "mean_absolute_difference_as_percent_of_the_mean_size": 2.8, "mean_absolute_difference_in_changes_between_members_as_percent_of_their_mean_size": 6.7}, "PBEsol against r²SCAN": {"on_each_member's_sign": {"agree": 3, "disagree": 0}, "on_each_pair's_order": {"agree": 3, "disagree": 0}, "mean_difference": 0.0167, "mean_absolute_difference_as_percent_of_the_mean_size": 2.8, "mean_absolute_difference_in_changes_between_members_as_percent_of_their_mean_size": 6.7}}}]}